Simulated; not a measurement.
{"formula": "CoNb3S6", "space_group": "P6_322", "property": "band gap", "method": {"name": "HSE06, without phonons or spin–orbit coupling", "program": "dft", "known_error": "In our tests HSE06 left no gap in two magnets that are measured to have one of about 1 eV or more."}, "notes": ["The calculation keeps the crystal's symmetry, so it could miss a gap that needs orbitals or charges to order, or atoms to pair.", "The remaining notes are on the crystal's structure and ground state.", "Without a U, r²SCAN can turn an insulating sulfide or selenide with moments into a metal, as r²SCAN did GaV₄S₈ in our tests, though most such metals had no gap in HSE06 either.", "r²SCAN can give a metal moments that are too large, or that the real one lacks, and can choose the wrong order."], "caution": "The crystal's structure or ground state is in some doubt; see the notes after the results.", "values": {"band_gap_eV": 0.0}, "measured": ["Measured: band gap 0 eV (metallic, no gap)."], "structure": {"cell": {"a": 5.802, "c": 11.982}, "sites": [["Co", "2c", "1/3", "2/3", 0.25], ["Nb", "2a", 0, 0, 0], ["Nb", "4f", "1/3", "2/3", 0.5019], ["S", "12i", 0.0015, 0.3336, 0.3701]], "relaxed_in": "r²SCAN", "starting_structure": "a calculated one from the Materials Project"}, "ground_state": {"method": "r²SCAN", "program": "dft", "energy_above_hull_meV_per_atom": 0, "band_gap_eV": 0.0, "magnetic_order": "antiferromagnetic"}, "notes_on_the_results": {"notes": ["The remaining notes are on the crystal's structure and ground state.", "In its magnetic order, a distortion shifts atoms by up to 0.01 Å, which is averaged out in the structure that is given."]}, "run_times": {"this_property": ["HSE06 single point with band energies, 2 runs (40 atoms, 16 k-points, bands at 5 k-points, spin-polarised): 20 to 24 min each on 32 vCPUs (AMD EPYC).", "PBEsol+U single point (40 atoms, 4 k-points, spin-polarised): 78 s on 4 vCPUs (AMD EPYC).", "PBEsol+U single point (40 atoms, 4 k-points, spin-polarised): 1.8 min on 16 vCPUs (AMD EPYC).", "PBEsol+U search for the lowest filling of the orbitals (40 atoms, 4 k-points, spin-polarised, light settings): 3.5 min on 4 vCPUs (AMD EPYC).", "PBEsol+U single point (40 atoms, 4 k-points, spin-polarised): 23 s on 4 vCPUs (AMD EPYC).", "Together these used 24 vCPU-hours."]}}